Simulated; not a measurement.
{"material": "amorphous Si₇₇La₂₃ oxynitride with 61% N", "family": "silicate glasses and oxynitrides", "design": {"base": "Si", "second": "La", "second_percent": 23, "third": null, "third_percent": 0, "fourth": null, "fourth_percent": 0, "nitrogen": 61}, "nominal_atomic_percent": {"La": 9.41, "N": 36.05, "O": 23.05, "Si": 31.5}, "method": "One cell of this glass, which learned potentials quenched from the melt and DFT then relaxed. One cell's values scatter about the glass's. Springs kept the hot anions from pairing. So fast a quench leaves more disorder than a real glass has, and the composition may really crystallise or unmix. VASP then calculated the cells in r²SCAN+rVV10 at one k-point, without spin. A cell counts as relaxed if no force is over 0.15 eV/Å. A learned potential proposes how the ions follow a strain or a field, and directions in which it slides are pinned. That can leave one cell's modulus a fifth too high. The moduli are Voigt's averages, an upper bound. Neighbours are counted within 1.32 times the cation's usual distance to its three nearest anions, and their means are over the cations. The mean bond length averages each kind of bond's median. The formation energy is from the elements' crystals and molecules, whose runs had their own cutoff and k-meshes, with no correction. The electrons' responses are plain r²SCAN's. The spectrum is of independent electrons on a finer mesh, with the empty bands raised by HSE06's shift. Tauc's line is fitted where α is 30,000 to 200,000 per cm, and no gap is given where it ends well below the cells' lowest transitions. The index is at 633 nm, from ε∞ in a finite field, with that spectrum's dispersion.", "check_against_measurements": {"summary": "Against measurements on dense films and bulk glasses of oxides and oxynitrides, this method's mean error, and its root-mean-square error in a change, were: density 1% low and 5% (45 cases); Young's modulus 18% low and 21% (29 cases); index 1% high and 3% (34 cases); dielectric constant κ 3% low and 37% (76 cases); Tauc gap 13% low and 23% (31 cases, and 1 with no value). Over amorphous materials of all sorts, they were 1% high and 2% for 50 bond lengths, and 1% high and 13% for 53 coordination numbers. No formation energy or thermal conductivity was compared.", "properties": {"density": {"bar": "met", "least_change_taken_as_resolved": "12%"}, "Young's modulus": {"bar": "missed, with an error in a change of 21% (23% among films), against a bar of 11% and 64% for predicting no change", "least_change_taken_as_resolved": "26%"}, "refractive index": {"bar": "missed, with an error in a change of 4.1% among films, against a bar of 3.5% and 19% for predicting no change", "least_change_taken_as_resolved": "7%"}, "dielectric constant κ": {"bar": "missed, with an error in a change of 37% (45% among films), against a bar of 15% and 90% for predicting no change", "least_change_taken_as_resolved": "45%"}, "Tauc gap": {"bar": "missed, with an error in a change of 23%, against a bar of 9% and 39% for predicting no change", "least_change_taken_as_resolved": "26%"}, "mean bond length": {"bar": "missed, with an error in a change of 2.7% among films, against a bar of 2% and 22% for predicting no change", "least_change_taken_as_resolved": "4%"}, "mean coordination number": {"bar": "missed, with an error in a change of 13% (15% among films), against a bar of 10% and 69% for predicting no change", "least_change_taken_as_resolved": "17%"}}}, "atoms_in_the_cell": {"La": 9, "N": 35, "O": 23, "Si": 31}, "density_g_per_cm3": 3.891, "youngs_modulus_gpa": 145.592, "mean_coordination": 4.675, "mean_bond_length_angstrom": 2.01, "formation_energy_ev_per_atom": -1.997, "static_dielectric_constant": 11.155, "refractive_index": 1.961, "tauc_gap_ev": 4.633, "bulk_modulus_gpa": 108.385, "shear_modulus_gpa": 57.045, "electronic_dielectric_constant": 3.743, "hse06_gap_between_levels_at_gamma_ev": 4.328, "failures": [], "structure_from_the_learned_potential": {"cubic_cell_side_angstrom": 10.828, "positions_angstrom": {"La": [[3.557, 2.9, 5.528], [3.328, 9.86, 6.377], [10.55, 6.717, 0.317], [6.812, 0.666, 5.102], [2.749, 9.502, 10.225], [10.301, 0.185, 8.084], [10.172, 3.732, 8.015], [7.402, 0.811, 10.439], [0.111, 1.657, 3.827]], "N": [[6.082, 6.64, 6.959], [1.94, 5.437, 0.971], [8.01, 6.392, 9.01], [0.72, 7.302, 2.516], [6.095, 7.373, 0.157], [9.971, 8.541, 9.383], [5.946, 9.427, 6.424], [2.387, 5.926, 4.065], [3.736, 7.481, 2.107], [8.725, 7.137, 2.664], [0.422, 6.876, 7.397], [10.174, 7.906, 4.943], [9.363, 1.911, 9.499], [8.837, 5.616, 6.334], [3.409, 6.158, 6.965], [4.413, 7.786, 4.895], [4.482, 8.14, 8.86], [5.823, 0.378, 8.734], [4.856, 4.872, 4.658], [8.232, 9.797, 4.09], [1.283, 4.53, 6.302], [7.634, 5.225, 0.74], [10.403, 5.274, 4.101], [2.27, 9.258, 3.706], [7.731, 4.639, 3.735], [6.394, 3.021, 10.266], [6.275, 8.673, 2.449], [4.404, 10.266, 3.085], [0.966, 9.536, 1.02], [7.194, 9.094, 9.116], [4.543, 0.962, 6.359], [1.98, 0.952, 2.162], [1.212, 0.595, 10.119], [10.717, 4.033, 10.621], [5.421, 5.418, 9.276]], "O": [[1.548, 3.351, 3.988], [1.626, 5.05, 8.937], [10.634, 9.905, 3.287], [6.078, 6.149, 2.557], [2.454, 0.833, 4.742], [8.795, 8.122, 7.127], [1.517, 7.545, 9.797], [8.008, 0.153, 7.23], [5.869, 2.587, 4.498], [6.643, 0.563, 1.828], [7.131, 7.469, 4.719], [2.478, 3.041, 10.214], [4.79, 2.987, 8.035], [7.17, 4.122, 7.783], [1.087, 2.126, 7.958], [3.297, 0.942, 8.744], [10.458, 1.459, 1.249], [1.422, 9.403, 7.977], [5.991, 3.581, 2.143], [9.39, 3.067, 5.404], [5.175, 9.779, 0.284], [8.432, 2.758, 1.113], [10.363, 10.745, 5.653]], "Si": [[1.774, 5.684, 7.408], [1.586, 4.382, 10.528], [6.037, 4.026, 3.773], [9.829, 2.609, 0.152], [6.716, 10.141, 7.77], [7.666, 5.768, 2.425], [0.611, 8.11, 8.588], [1.181, 4.789, 4.64], [0.936, 0.439, 0.932], [4.713, 1.322, 7.968], [4.736, 6.608, 8.095], [9.791, 9.598, 4.673], [5.659, 10.173, 1.909], [2.793, 0.111, 3.318], [5.434, 7.349, 1.722], [10.236, 6.883, 3.57], [3.829, 6.113, 5.096], [5.712, 8.646, 9.923], [5.983, 7.889, 5.771], [9.832, 7.075, 6.394], [6.793, 6.027, 10.248], [5.906, 3.814, 8.892], [3.831, 8.604, 3.456], [7.458, 5.711, 7.419], [1.988, 1.791, 9.281], [0.984, 9.014, 2.593], [7.023, 3.594, 0.878], [9.006, 4.553, 4.891], [7.631, 8.38, 3.459], [2.301, 6.345, 2.324], [8.501, 8.048, 8.752]]}}, "structure_relaxed_by_dft": {"cubic_cell_side_angstrom": 10.833, "positions_angstrom": {"La": [[3.564, 2.905, 5.515], [3.343, 9.847, 6.377], [10.583, 6.768, 0.322], [6.845, 0.688, 5.106], [2.749, 9.506, 10.207], [10.301, 0.192, 8.093], [10.18, 3.772, 8.073], [7.402, 0.819, 10.432], [0.136, 1.644, 3.83]], "N": [[6.08, 6.646, 6.96], [1.963, 5.445, 0.974], [8.016, 6.391, 9.009], [0.737, 7.294, 2.528], [6.108, 7.385, 0.15], [9.983, 8.554, 9.379], [5.958, 9.436, 6.418], [2.391, 5.926, 4.079], [3.743, 7.489, 2.111], [8.743, 7.141, 2.654], [0.4, 6.855, 7.409], [10.181, 7.903, 4.949], [9.362, 1.92, 9.519], [8.837, 5.596, 6.34], [3.404, 6.175, 6.978], [4.424, 7.793, 4.904], [4.481, 8.154, 8.867], [5.799, 0.354, 8.743], [4.857, 4.88, 4.663], [8.241, 9.81, 4.08], [1.29, 4.526, 6.314], [7.635, 5.225, 0.737], [10.408, 5.273, 4.111], [2.286, 9.259, 3.707], [7.731, 4.649, 3.736], [6.376, 3.024, 10.276], [6.286, 8.689, 2.439], [4.42, 10.279, 3.097], [0.953, 9.529, 1.018], [7.201, 9.102, 9.121], [4.562, 0.959, 6.35], [1.982, 0.937, 2.163], [1.214, 0.59, 10.128], [10.722, 4.042, 10.645], [5.42, 5.428, 9.28]], "O": [[1.549, 3.355, 3.997], [1.607, 5.049, 8.952], [10.653, 9.9, 3.298], [6.09, 6.168, 2.556], [2.453, 0.83, 4.746], [8.792, 8.113, 7.125], [1.53, 7.552, 9.775], [8.009, 0.159, 7.259], [5.878, 2.593, 4.492], [6.66, 0.581, 1.823], [7.143, 7.483, 4.713], [2.478, 3.037, 10.216], [4.771, 2.98, 8.046], [7.149, 4.12, 7.787], [1.071, 2.134, 7.966], [3.28, 0.928, 8.721], [10.466, 1.462, 1.257], [1.416, 9.399, 7.945], [5.976, 3.603, 2.145], [9.369, 3.029, 5.361], [5.17, 9.786, 0.294], [8.428, 2.766, 1.121], [10.35, 10.751, 5.665]], "Si": [[1.773, 5.683, 7.418], [1.592, 4.384, 10.545], [6.036, 4.042, 3.774], [9.829, 2.618, 0.17], [6.711, 10.142, 7.775], [7.675, 5.771, 2.417], [0.605, 8.111, 8.57], [1.18, 4.793, 4.656], [0.936, 0.432, 0.936], [4.709, 1.314, 7.967], [4.736, 6.619, 8.105], [9.794, 9.597, 4.677], [5.672, 10.194, 1.918], [2.804, 0.108, 3.321], [5.442, 7.363, 1.714], [10.247, 6.882, 3.571], [3.832, 6.122, 5.109], [5.716, 8.661, 9.926], [5.995, 7.893, 5.773], [9.831, 7.058, 6.392], [6.8, 6.03, 10.251], [5.886, 3.817, 8.903], [3.853, 8.608, 3.462], [7.45, 5.712, 7.423], [1.983, 1.786, 9.282], [0.997, 9.01, 2.595], [7.011, 3.599, 0.88], [9.009, 4.538, 4.888], [7.642, 8.39, 3.448], [2.317, 6.345, 2.339], [8.509, 8.051, 8.754]]}}, "run_times": ["melt and quench on the learned potential PET-MAD-S 1.6 (with VASP's single points, to correct its pressure), 6 runs (98 to 100 atoms): 3,878 to 4,381 s each on 4 vCPUs (Intel Xeon).", "r²SCAN+rVV10 relaxation in VASP, 6 runs (98 to 100 atoms): 335 to 613 s each on 16 vCPUs (AMD EPYC, Intel Xeon).", "r²SCAN response to a field in VASP, 4 runs (98 to 100 atoms): 2,148 to 2,619 s each on 16 vCPUs (AMD EPYC).", "r²SCAN+rVV10 force constants in VASP, 4 runs (98 to 100 atoms): 523 to 954 s each on 16 vCPUs (AMD EPYC).", "r²SCAN+rVV10 elastic constants in VASP, 6 runs (98 to 100 atoms): 853 to 1,422 s each on 16 vCPUs (AMD EPYC, Intel Xeon).", "HSE06 levels in VASP, 4 runs (98 to 100 atoms): 208 to 302 s each on 16 vCPUs (AMD EPYC, Intel Xeon).", "r²SCAN optical spectrum in VASP, 4 runs (98 to 100 atoms): 450 to 960 s each on 16 vCPUs (AMD EPYC, Intel Xeon)."]}